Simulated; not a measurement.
{"formula": "BiBr2F", "space_group": "Immm", "property": "orbital make-up of the electronic states", "method": {"name": "r²SCAN+rVV10, with Löwdin's projections of the states", "program": "our DFT code", "known_error": "In our tests on 61 crystals, our DFT code and VASP agreed within 0.05 eV on a centre and 1 point on a share nine times in ten, but another choice of orbitals often changes a share by 10 to 60% of itself, and typically moves a centre by 0.1 eV, or by 0.3 for an early metal's d and 0.7 for a metal's p."}, "notes": ["Our DFT code projects the states on free atoms' orbitals, made orthogonal by Löwdin's method, and our own script averages over energy, so counts and shares are approximate.", "A shell's centre is the mean energy of the middle 80% of its filled states, over all its element's atoms, and its marks are the means around their 10% and 90% points. Its count includes its share of the bonds, so a formally empty shell has one too.", "What a shell has below the lowest energy that is counted, as in the 2s bands of N, O and F, is left out, so its count can be short.", "Energies are from the valence-band top, and states are counted down to −12 eV, or −17 for Bi 6s. A shell may have gaps between its marks, so its centre is a mean and needn't be a level. Weight in a distant band can pull a mark far out, and the centre too.", "The shares of the highest filled and the lowest empty state are means over any states that are degenerate with them. Those within 0.3 eV can differ, since a flatter band nearby can outweigh that state.", "The rest of the states lies in shells that aren't named, such as most elements' outer s, or in no orbital, as between the atoms.", "These states are calculated without spin–orbit coupling, which would split Bi 6p and Br 4p.", "The remaining notes are on the crystal's structure and ground state.", "Without spin–orbit coupling, the gap in r²SCAN+rVV10 of a compound of Pb, Bi or Po can be far wider than the real one, as it is in PbTe and Bi₂Te₃.", "With spin–orbit coupling a gap in r²SCAN+rVV10 is usually too narrow, so it needn't be nearer the real one than the gap without."], "structure": {"cell": {"a": 4.164, "b": 4.509, "c": 12.553}, "sites": [["Bi", "2a", 0, 0, 0], ["Br", "4j", 0.5, 0, 0.1584], ["F", "2d", 0.5, 0, 0.5]], "relaxed_in": "r²SCAN+rVV10", "starting_structure": "a calculated one, made by putting other elements into a structure from the Materials Project or the Crystallography Open Database and relaxing it with the learned potential PET-OMat"}, "values": {"filled_shells": {"Bi 6s": {"electrons_per_atom": 1.9, "centre_eV": -8.89, "lower_mark_eV": -11.7, "upper_mark_eV": -1.3}, "Bi 6p": {"electrons_per_atom": 1.4, "centre_eV": -3.3, "lower_mark_eV": -5.1, "upper_mark_eV": -1.7}, "Br 4p": {"electrons_per_atom": 5.3, "centre_eV": -1.45, "lower_mark_eV": -3.3, "upper_mark_eV": -0.4}, "F 2p": {"electrons_per_atom": 5.6, "centre_eV": -3.77, "lower_mark_eV": -5.8, "upper_mark_eV": -2.6}}, "shares_within_0.3_eV_of_the_valence_band_top_percent": {"Br 4p": 80, "Bi 6s": 13, "F 2p": 5, "Bi 6p": 1, "the rest": 1}, "shares_within_0.3_eV_of_the_conduction_band_bottom_percent": {"Bi 6p": 72, "Br 4p": 16, "F 2p": 2, "the rest": 10}, "shares_of_the_highest_filled_state_percent": {"Br 4p": 74, "Bi 6s": 16, "F 2p": 9}, "shares_of_the_lowest_empty_state_percent": {"Bi 6p": 74, "Br 4p": 13, "F 2p": 2, "the rest": 11}}, "ground_state": {"method": "r²SCAN+rVV10", "program": "our DFT code", "energy_above_hull_meV_per_atom": 60, "magnetic_order": "none"}, "notes_on_the_results": {"notes": ["The remaining notes are on the crystal's structure and ground state.", "The crystal's relaxation began in space group C2/m with 4 atoms in the primitive cell, and ended within 0.03 Å of the higher symmetry of space group Immm."]}, "run_times": {"this_property": ["Our DFT code, r²SCAN+rVV10 single point with density of states (4 atoms, 7×7×7 k-mesh, 14×14×14 k-mesh for the density of states): 15 s on 16 vCPUs (Intel Xeon)."]}}